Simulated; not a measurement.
{"formula": "MgWO4", "space_group": "P2/c", "property": "the optical frequencies, with the atoms that move in each", "method": {"name": "lattice dynamics at Γ, starting from the crystal as relaxed in PBE+U (U = 6.2 eV on W)", "program": "our DFT code", "run_in": "PBE+U", "as_run": ["Our DFT code calculated the vibrations at Γ by perturbation theory in PBE+U, for the relaxed crystal."], "in_general": "The harmonic frequencies at the zone centre of the primitive cell are calculated in the ground state's own method and magnetic order, for a metal or an insulator. They leave out the longitudinal shift, anharmonicity and the rest of the zone, so they can't show that a crystal is stable. Against 15 or more crystals' measurements, r²SCAN's and HSE06's highest frequency was typically 2 or 3% off, more if soft. Our DFT code gives the force constants, or VASP the forces on displaced atoms, from which our own scripts take them. The scripts impose the crystal's symmetry and the acoustic sum rule, and find the modes."}, "notes": ["Our DFT code calculated the vibrations at Γ by perturbation theory in PBE+U, for the relaxed crystal."], "structure": {"cell": {"a": 4.739, "b": 5.743, "c": 4.986, "beta": 90.81}, "sites": [["Mg", "2e", 0, 0.1707, 0.25], ["W", "2f", 0.5, 0.6806, 0.25], ["O", "4g", 0.2426, 0.1248, 0.6004], ["O", "4g", 0.2859, 0.3921, 0.0638]], "relaxed_in": "PBE+U (U = 6.2 eV on W)", "starting_structure": "a measured one from the Crystallography Open Database"}, "values": {"lowest_optical_vibration_at_Γ_in_cm⁻¹": 96, "highest_vibration_at_Γ_without_the_longitudinal_shift_in_cm⁻¹": 882}, "notes_on_the_results": {"notes": ["Optical vibrations at Γ in cm⁻¹, each with the element that has the largest share of its kinetic energy: 96 (90% W), 149 (79% W), 180 (49% W), 190 (71% O), 210 (58% O), 235 (74% O), 248 (87% Mg), 254 (83% Mg), 267 (77% O), 267 (73% Mg), 284 (62% Mg), 288 (87% O), 304 (91% O), 324 (92% O), 330 (68% Mg), 334 (91% O), 341 (98% O), 345 (62% Mg), 372 (75% O), 410 (96% O), 427 (99% O), 445 (96% O), 489 (96% O), 492 (98% O), 528 (99% O), 540 (89% O), 646 (97% O), 648 (96% O), 681 (97% O), 749 (89% O), 776 (91% O), 837 (99% O), 882 (96% O). In a polar crystal these are the transverse frequencies.", "Each element's frequency in cm⁻¹, if one of its atoms moved in every primitive cell, all in step, with the other atoms held, as a root mean square over sites and directions: Mg 282, W 248 and O 505. The root mean square of all the frequencies at Γ, with the three acoustic ones as zero, is 440 cm⁻¹."]}, "run_times": {"this_calculation": ["Our DFT code, PBE+U DFPT Γ-point phonons with their ground state (12 atoms, 72 k-points): 2.1 min on 16 vCPUs (Intel Xeon)."]}}